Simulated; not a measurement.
{"formula": "MgTe", "space_group": "P4_2/mnm", "property": "effective masses", "method": {"name": "r²SCAN+rVV10 without spin–orbit coupling or phonons, as the bare bands' conductivity masses, averaged over each edge's carriers at 300 K", "program": "The DFT code and BoltzTraP2 26.3.1", "known_error": "In our tests against HSE06 with spin–orbit coupling, r²SCAN's mean masses were 8% off for the electrons of 12 semiconductors and 13% off for the holes of nine, which were mostly too light."}, "notes": ["A carrier's mass is the harmonic mean over directions.", "The distance to the next band is the least at one k-point, among the states within 0.1 eV of the edge.", "Spin–orbit coupling on its heavy atoms can change the masses markedly.", "The remaining notes are on the crystal's structure and ground state.", "The gap in r²SCAN+rVV10 is typically 20 to 30% too narrow, by our tests.", "With spin–orbit coupling a gap in r²SCAN+rVV10 is usually too narrow, so it needn't be nearer the real one than the gap without."], "caution": "The crystal's structure or ground state is in some doubt; see the notes after the results.", "values": {"electron_mass_mₑ": 0.21, "electron_masses_by_direction_mₑ": {"in the ab plane": 0.22, "along c": 0.2}, "electron_density_of_states_mass_mₑ": 0.21, "effective_density_of_conduction_states_at_300_K_per_cm3": 2.3e+18, "conduction_bottom_at": "Γ", "distance_to_the_next_conduction_band_eV": 0.21, "hole_mass_mₑ": 1.1, "hole_masses_by_direction_mₑ": {"in the ab plane": 0.89, "along c": 1.7}, "hole_density_of_states_mass_mₑ": 1.8, "effective_density_of_valence_states_at_300_K_per_cm3": 5.8e+19, "valence_top_at": "Γ", "distance_to_the_next_valence_band_eV": 0.01}, "structure": {"cell": {"a": 7.739, "c": 4.643}, "sites": [["Mg", "4f", 0.1694, 0.1694, 0], ["Te", "4g", 0.1925, 0.8075, 0]], "relaxed_in": "r²SCAN+rVV10", "starting_structure": "a calculated one from the Alexandria database"}, "ground_state": {"method": "r²SCAN+rVV10", "program": "dft", "energy_above_hull_meV_per_atom": 38, "magnetic_order": "none"}, "notes_on_the_results": {"notes": ["The remaining notes are on the crystal's structure and ground state.", "The crystal lies 38 meV per atom above another structure of this formula, a measured one (COD 1538744) in space group P6_3mc."]}, "run_times": {"this_property": ["r²SCAN+rVV10 single point with band energies, 2 runs (8 atoms, 45 k-points): 9 s (bands at 1 k-point) and 10 s (bands at 30 k-points) on 4 vCPUs (AMD EPYC).", "r²SCAN+rVV10 single point with band energies, 5 runs (8 atoms, 45 k-points): from 8 s (bands at 180 k-points) to 14 s (bands at 182 k-points) on 16 vCPUs (AMD EPYC), summing to 54 s.", "BoltzTraP2, band interpolation and Boltzmann transport (8 atoms, 6 bands, 510 irreducible k-points): 13 s on 4 vCPUs (AMD EPYC).", "Together these used 17 vCPU-minutes."]}}